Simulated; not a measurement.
{"formula": "SrV2O6", "space_group": "Pnma", "property": "infrared spectrum", "method": {"name": "r²SCAN, from the harmonic vibrations at Γ and the Born charges", "program": "dft", "known_error": "In our tests of r²SCAN on 200 measured infrared and Raman lines of 41 crystals, half of the frequencies were within 1.6% and nine in ten within 7%, soft ones worst, but no intensity was compared with a measurement."}, "notes": ["By symmetry, the optical modes are 18Ag + 9B1g + 18B2g + 9B3g, seen in Raman spectra alone; 17B1u + 8B2u + 17B3u, seen in infrared spectra alone; and 9Au, seen in neither.", "The lines are at their harmonic, transverse frequencies. Stability away from Γ wasn't calculated. Only some are described one by one, mostly the strongest. Intensities are areas, averaged over directions and for a mole of the formula as it's written. A relative one has the largest as 100, and is null where symmetry forbids the line. Brackets give the direction of the field that is absorbed. Only the main shares of the kinetic energy are given. A line with no motion named may still stretch bonds.", "The remaining notes are on the crystal's structure and ground state.", "In our tests on thirteen oxides of pentavalent V, the gap in r²SCAN was from 13% narrower than the measured one to 30% wider, and more often wider."], "structure": {"cell": {"a": 9.689, "b": 3.646, "c": 12.715}, "sites": [["Sr", "4c", 0.1338, 0.25, 0.1175], ["V", "4c", 0.0025, 0.25, 0.6324], ["V", "4c", 0.2427, 0.25, 0.4067], ["O", "4c", 0.0336, 0.25, 0.404], ["O", "4c", 0.1711, 0.25, 0.608], ["O", "4c", 0.2817, 0.25, 0.2842], ["O", "4c", 0.3078, 0.25, 0.9307], ["O", "4c", 0.3927, 0.25, 0.4751], ["O", "4c", 0.4744, 0.25, 0.7401]], "relaxed_in": "r²SCAN", "starting_structure": "a measured one from the Crystallography Open Database"}, "values": {"infrared_active_lines": 42, "strongest_line_cm-1": 444, "its_intensity_km_per_mol": 2354, "total_intensity_km_per_mol": 8732, "highest_polar_longitudinal_frequency_cm-1": 1058, "lines": [{"frequency_cm-1": 58, "symmetry": "Ag", "relative_intensity": null, "raman_active": true, "kinetic_energy": "V 38%, Sr 35%, O 28%"}, {"frequency_cm-1": 258, "symmetry": "B2u (∥ b)", "relative_intensity": 29, "raman_active": false, "kinetic_energy": "O 80%, V 20%"}, {"frequency_cm-1": 263, "symmetry": "B2u (∥ b)", "relative_intensity": 56, "raman_active": false, "kinetic_energy": "O 84%"}, {"frequency_cm-1": 444, "symmetry": "B2u (∥ b)", "relative_intensity": 100, "raman_active": false, "kinetic_energy": "O 94%", "motion": "stretches V–O"}, {"frequency_cm-1": 539, "symmetry": "B3u (∥ a)", "relative_intensity": 14, "raman_active": false, "kinetic_energy": "O 77%, V 23%"}, {"frequency_cm-1": 807, "symmetry": "B1u (∥ c)", "relative_intensity": 16, "raman_active": false, "kinetic_energy": "O 75%, V 25%", "motion": "stretches V–O"}, {"frequency_cm-1": 824, "symmetry": "B3u (∥ a)", "relative_intensity": 54, "raman_active": false, "kinetic_energy": "O 75%, V 25%", "motion": "stretches V–O"}, {"frequency_cm-1": 938, "symmetry": "B1u (∥ c)", "relative_intensity": 20, "raman_active": false, "kinetic_energy": "O 69%, V 31%", "motion": "stretches V–O"}, {"frequency_cm-1": 1010, "symmetry": "B1u (∥ c)", "relative_intensity": 21, "raman_active": false, "kinetic_energy": "O 77%, V 23%", "motion": "stretches V–O"}, {"frequency_cm-1": 1057, "symmetry": "B2g", "relative_intensity": null, "raman_active": true, "kinetic_energy": "O 74%, V 26%", "motion": "stretches V–O"}], "all_absorbing_lines_cm-1": [69, 105, 110, 113, 128, 130, 134, 150, 159, 171, 212, 229, 241, 252, 258, 263, 279, 281, 286, 308, 311, 313, 378, 379, 394, 403, 444, 445, 459, 506, 509, 539, 562, 661, 807, 824, 897, 917, 921, 938, 1010, 1032], "their_relative_intensities": [0, 0, 3, 1, 4, 0, 1, 5, 0, 2, 5, 0, 0, 0, 29, 56, 0, 1, 0, 3, 0, 0, 0, 0, 1, 1, 100, 6, 1, 1, 0, 14, 2, 1, 16, 54, 12, 2, 6, 20, 21, 0]}, "ground_state": {"method": "r²SCAN", "program": "dft", "energy_above_hull_meV_per_atom": 0, "magnetic_order": "none"}, "notes_on_the_results": {"notes": ["The Born charges, as means over directions and each element's atoms, are 2.95 for Sr, 4.37 for V and −1.95 for O."]}, "run_times": {"this_property": ["r²SCAN DFPT Γ-point phonons, permittivity and Born charges with their ground state (36 atoms, 20 k-points, 80-point k-mesh for the field's response in a reduced basis): 32 min on 16 vCPUs (Intel Xeon)."]}}